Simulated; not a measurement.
{"material": "amorphous B₀.₆Nb₀.₄O₁.₉ on 4H-SiC", "family": "amorphous insulators on GaN and silicon carbide", "design": {"channel": "4H-SiC", "host": "B", "guest": "Nb", "share": 0.4, "nitrogen": 0}, "what": "one cell of amorphous B₀.₆Nb₀.₄O₁.₉", "formula": "Nb16B24O76", "method": "Quenched from the melt with the learned potential PET-MAD, which also gave the vibrations, and relaxed with its cell in r²SCAN (our DFT code). The gap with vibrations is from one snapshot, so its difference from the gap at rest is noisy. A gap is at Γ. It passes over one filled level for every 20 anions, and up to as many empty ones that are spread over fewer than ten atoms. The optical permittivity is from r²SCAN in VASP.", "check_against_measurements": {"summary": "Barriers for holes were compared with 18 photoemission values from three groups, mostly of simple oxides on GaN. A change of insulator within one group's values was 0.63 eV off, against 1.03 eV for predicting no change, but among the metal oxides alone it was hardly better than predicting no change. Barriers for electrons failed the same check (1.6 eV off, no better than no change), and oxynitrides, the interface's own dipole and the other properties are unchecked.", "properties": {"barrier for holes": {"bar": "missed, with an error in a change of 0.63 eV, where 0.5 was allowed and predicting no change gives 1.03", "least_change_taken_as_resolved": "0.65 eV"}}, "failed": {"barrier for electrons": "an error in a change of 1.63 eV, against a bar of 0.50 and 1.60 for predicting no change"}}, "known_limit": "Against 12 measured cases on GaN and SiC, ten of this method's conduction edges were within about 0.8 eV, as often high as low. MgO's was about 3 eV too low, and that of an oxide of Al and Ti 1.5 eV too high. So a change in the barrier for electrons between insulators was no better than predicting none.", "caveats": ["By our own rule, a cell is partly crystallised if its cations' strongest Bragg peak is over half a perfect crystal's. Glassy ones have 0.15 to 0.4 of it, and some lie between.", "The hybrid's gaps of these glasses can miss those of real films by about 2 eV either way. Silica's is 9.9 eV against a measured 8.9 (Afanas'ev and Stesmans, 2000), and MgO's barriers on GaN are 2.3 eV for holes and 0.1 for electrons, against a measured 1.2 and 2.8 (Supardan and colleagues, 2019)."], "quench_ps": 14.7, "partly_crystallised": false, "density_g_cm3": 2.63, "optical_permittivity_zz": 2.795, "gap_ev": {"r2scan": 3.959, "hse06": 5.097, "dielectric_dependent_pbe0": 6.918, "dielectric_dependent_pbe0_with_vibrations": 6.586}, "cations": {"B": {"anions_around": 3.083, "median_bond_angstrom": 1.369}, "Nb": {"anions_around": 5.312, "median_bond_angstrom": 1.943}}, "largest_force_left_ev_angstrom": 0.174, "structure_from_learned_potential": {"lattice_angstrom": [[12.269, 0.0, 0.0], [0.0, 12.269, 0.0], [0.0, 0.0, 12.269]], "sites_fractional": [["O", 0.1959, 0.3846, 0.8001], ["O", 0.4027, 0.5413, 0.3085], ["O", 0.3538, 0.1666, 0.2366], ["O", 0.0972, 0.7497, 0.2517], ["O", 0.8107, 0.3292, 0.1611], ["O", 0.0256, 0.1591, 0.6762], ["O", 0.2074, 0.1347, 0.4704], ["Nb", 0.9422, 0.4442, 0.5638], ["O", 0.3706, 0.0973, 0.7309], ["O", 0.2087, 0.0488, 0.0792], ["O", 0.2484, 0.3813, 0.2251], ["O", 0.6106, 0.0573, 0.6723], ["O", 0.4004, 0.3304, 0.3808], ["O", 0.6757, 0.4342, 0.0102], ["B", 0.6446, 0.8136, 0.8377], ["O", 0.0358, 0.3067, 0.8829], ["Nb", 0.3931, 0.2281, 0.6875], ["B", 0.0991, 0.0485, 0.0991], ["O", 0.817, 0.4806, 0.4827], ["O", 0.8732, 0.7997, 0.1794], ["O", 0.7549, 0.8162, 0.8571], ["Nb", 0.9442, 0.2548, 0.766], ["Nb", 0.5231, 0.4196, 0.3597], ["B", 0.2933, 0.5608, 0.3263], ["Nb", 0.4416, 0.8536, 0.2915], ["O", 0.1993, 0.3811, 0.9792], ["B", 0.6005, 0.4491, 0.9301], ["O", 0.7303, 0.6956, 0.0074], ["O", 0.4999, 0.396, 0.943], ["B", 0.5917, 0.7344, 0.4548], ["B", 0.6976, 0.5393, 0.7661], ["B", 0.7558, 0.1151, 0.4991], ["O", 0.5759, 0.7636, 0.9107], ["O", 0.5838, 0.2427, 0.0898], ["O", 0.2403, 0.5278, 0.4166], ["O", 0.8456, 0.0841, 0.441], ["B", 0.1335, 0.6455, 0.2376], ["O", 0.0343, 0.0725, 0.4696], ["O", 0.4578, 0.994, 0.3921], ["O", 0.5579, 0.2709, 0.7035], ["Nb", 0.672, 0.1764, 0.7215], ["O", 0.6083, 0.1582, 0.8783], ["B", 0.798, 0.7495, 0.9361], ["O", 0.626, 0.3212, 0.3024], ["O", 0.9072, 0.7351, 0.9413], ["B", 0.161, 0.4604, 0.4529], ["O", 0.3206, 0.8203, 0.3935], ["O", 0.0741, 0.3619, 0.6532], ["O", 0.5691, 0.4321, 0.5051], ["Nb", 0.9891, 0.86, 0.2249], ["B", 0.1436, 0.0477, 0.445], ["B", 0.9034, 0.5706, 0.774], ["B", 0.9387, 0.0336, 0.4186], ["O", 0.0651, 0.561, 0.2135], ["O", 0.5131, 0.6669, 0.5041], ["O", 0.1298, 0.1941, 0.2701], ["O", 0.9724, 0.2937, 0.4949], ["Nb", 0.2618, 0.2784, 0.3166], ["O", 0.001, 0.3129, 0.1924], ["O", 0.3928, 0.5727, 0.6129], ["B", 0.5245, 0.8327, 0.675], ["Nb", 0.5182, 0.0382, 0.519], ["O", 0.9485, 0.9515, 0.346], ["O", 0.8209, 0.1825, 0.8087], ["O", 0.0409, 0.1442, 0.1062], ["O", 0.983, 0.5829, 0.851], ["B", 0.9149, 0.3698, 0.1538], ["B", 0.1879, 0.3771, 0.683], ["O", 0.3894, 0.4146, 0.7318], ["O", 0.5537, 0.6358, 0.0516], ["O", 0.7623, 0.1818, 0.5874], ["O", 0.4967, 0.8996, 0.5908], ["O", 0.3548, 0.5216, 0.0539], ["Nb", 0.4972, 0.2187, 0.9517], ["O", 0.1754, 0.3473, 0.4457], ["B", 0.2552, 0.901, 0.3572], ["O", 0.0278, 0.619, 0.0357], ["Nb", 0.3496, 0.0505, 0.1471], ["O", 0.8708, 0.3596, 0.6883], ["O", 0.6311, 0.5478, 0.3533], ["Nb", 0.0954, 0.2287, 0.5506], ["O", 0.9283, 0.4709, 0.1095], ["O", 0.2431, 0.6252, 0.2502], ["O", 0.6166, 0.5042, 0.835], ["O", 0.6775, 0.5534, 0.659], ["O", 0.6587, 0.0729, 0.464], ["Nb", 0.333, 0.4416, 0.8951], ["O", 0.7982, 0.5636, 0.8105], ["O", 0.2375, 0.2703, 0.6447], ["B", 0.3412, 0.489, 0.6618], ["O", 0.2353, 0.4687, 0.6309], ["Nb", 0.4459, 0.5836, 0.1468], ["O", 0.3104, 0.5715, 0.8526], ["O", 0.9336, 0.5591, 0.6672], ["O", 0.4264, 0.7347, 0.1986], ["O", 0.4738, 0.7332, 0.6842], ["O", 0.606, 0.8595, 0.7454], ["B", 0.0574, 0.2179, 0.189], ["B", 0.0078, 0.5483, 0.1189], ["Nb", 0.6788, 0.5499, 0.4985], ["B", 0.4583, 0.6591, 0.6037], ["O", 0.4703, 0.9538, 0.1755], ["B", 0.9702, 0.6436, 0.9439], ["O", 0.17, 0.9464, 0.4132], ["O", 0.5381, 0.4582, 0.1841], ["O", 0.4466, 0.1704, 0.5465], ["O", 0.2841, 0.9386, 0.2554], ["O", 0.5646, 0.8029, 0.373], ["O", 0.3814, 0.2577, 0.8614], ["Nb", 0.6588, 0.3548, 0.1488], ["B", 0.6204, 0.6999, 0.9908], ["O", 0.6952, 0.7084, 0.4855], ["O", 0.4222, 0.1042, 0.0211], ["B", 0.1373, 0.3551, 0.8928], ["O", 0.0451, 0.9521, 0.113], ["O", 0.0601, 0.4993, 0.4811]]}, "structure_after_r2scan": {"lattice_angstrom": [[12.172, 0.326, 0.01], [0.326, 12.569, -0.09], [0.01, -0.09, 12.23]], "sites_fractional": [["O", 0.1888, 0.3853, 0.8049], ["O", 0.4108, 0.5353, 0.3014], ["O", 0.3615, 0.1521, 0.257], ["O", 0.0925, 0.7548, 0.2739], ["O", 0.8322, 0.3283, 0.1527], ["O", 0.0168, 0.168, 0.6504], ["O", 0.2014, 0.1084, 0.4869], ["Nb", 0.9646, 0.458, 0.5573], ["O", 0.3567, 0.0481, 0.7276], ["O", 0.211, 0.0671, 0.0853], ["O", 0.2715, 0.3714, 0.2198], ["O", 0.6281, 0.042, 0.6498], ["O", 0.4284, 0.3279, 0.3787], ["O", 0.6888, 0.4302, 0.0022], ["B", 0.6384, 0.8043, 0.8366], ["O", 0.0178, 0.3141, 0.8673], ["Nb", 0.3787, 0.1762, 0.6938], ["B", 0.1054, 0.06, 0.124], ["O", 0.8449, 0.5135, 0.4723], ["O", 0.8863, 0.8185, 0.1679], ["O", 0.7478, 0.8149, 0.8591], ["Nb", 0.9355, 0.2639, 0.7426], ["Nb", 0.5442, 0.4191, 0.3535], ["B", 0.3058, 0.5529, 0.3466], ["Nb", 0.4316, 0.8475, 0.2801], ["O", 0.1463, 0.4147, 0.9799], ["B", 0.6187, 0.4254, 0.9159], ["O", 0.7363, 0.6939, 0.0068], ["O", 0.5267, 0.3666, 0.9273], ["B", 0.5583, 0.7209, 0.4516], ["B", 0.7119, 0.5215, 0.7604], ["B", 0.7423, 0.135, 0.4714], ["O", 0.5763, 0.7432, 0.9031], ["O", 0.6183, 0.2347, 0.0757], ["O", 0.2866, 0.5009, 0.4395], ["O", 0.839, 0.1317, 0.4131], ["B", 0.1281, 0.6493, 0.2674], ["O", 0.0231, 0.0911, 0.4434], ["O", 0.4738, 0.9721, 0.373], ["O", 0.5332, 0.2448, 0.6883], ["Nb", 0.6637, 0.1683, 0.7015], ["O", 0.6123, 0.1406, 0.8635], ["B", 0.7988, 0.7494, 0.935], ["O", 0.6499, 0.3228, 0.2949], ["O", 0.9093, 0.7345, 0.9335], ["B", 0.2074, 0.4511, 0.4988], ["O", 0.312, 0.8258, 0.3862], ["O", 0.0792, 0.3566, 0.6498], ["O", 0.5945, 0.4314, 0.5003], ["Nb", 0.9923, 0.8723, 0.2348], ["B", 0.1297, 0.0446, 0.4377], ["B", 0.9135, 0.5581, 0.7864], ["B", 0.9233, 0.0601, 0.3975], ["O", 0.0618, 0.5712, 0.2322], ["O", 0.4685, 0.6726, 0.4951], ["O", 0.1424, 0.2143, 0.3024], ["O", 0.9857, 0.3152, 0.4743], ["Nb", 0.2875, 0.2825, 0.3229], ["O", 0.0183, 0.3317, 0.2103], ["O", 0.3535, 0.5969, 0.6193], ["B", 0.5219, 0.8263, 0.6696], ["Nb", 0.5305, 0.0178, 0.5039], ["O", 0.9209, 0.9662, 0.3432], ["O", 0.8105, 0.1986, 0.781], ["O", 0.0431, 0.151, 0.1506], ["O", 0.9848, 0.5689, 0.8722], ["B", 0.9284, 0.38, 0.1631], ["B", 0.1906, 0.3607, 0.6897], ["O", 0.3561, 0.4961, 0.7833], ["O", 0.5634, 0.6304, 0.0533], ["O", 0.7334, 0.1985, 0.5627], ["O", 0.5084, 0.8858, 0.5774], ["O", 0.3558, 0.531, 0.0465], ["Nb", 0.5098, 0.2157, 0.9411], ["O", 0.2069, 0.3374, 0.4677], ["B", 0.2443, 0.9039, 0.3457], ["O", 0.0187, 0.629, 0.055], ["Nb", 0.3556, 0.0548, 0.1455], ["O", 0.8716, 0.3676, 0.6581], ["O", 0.6361, 0.5496, 0.351], ["Nb", 0.0988, 0.232, 0.5324], ["O", 0.93, 0.4819, 0.1271], ["O", 0.2337, 0.6221, 0.2964], ["O", 0.6323, 0.4712, 0.8161], ["O", 0.6966, 0.5485, 0.6552], ["O", 0.6601, 0.0714, 0.4398], ["Nb", 0.2662, 0.5, 0.9152], ["O", 0.8063, 0.5463, 0.8151], ["O", 0.2374, 0.2538, 0.6608], ["B", 0.3228, 0.516, 0.6797], ["O", 0.2474, 0.4467, 0.6286], ["Nb", 0.4553, 0.5797, 0.1446], ["O", 0.1996, 0.6191, 0.8954], ["O", 0.9524, 0.5531, 0.6813], ["O", 0.4128, 0.7205, 0.1917], ["O", 0.4633, 0.7363, 0.6806], ["O", 0.5956, 0.8529, 0.7471], ["B", 0.0674, 0.2329, 0.2208], ["B", 0.0046, 0.5592, 0.1374], ["Nb", 0.6923, 0.5492, 0.496], ["B", 0.4295, 0.6702, 0.6001], ["O", 0.4601, 0.9351, 0.1553], ["B", 0.9701, 0.6422, 0.9554], ["O", 0.1479, 0.947, 0.3912], ["O", 0.5502, 0.4521, 0.1767], ["O", 0.4351, 0.129, 0.5423], ["O", 0.2816, 0.9429, 0.249], ["O", 0.5494, 0.775, 0.3572], ["O", 0.3885, 0.2273, 0.8457], ["Nb", 0.678, 0.3481, 0.1362], ["B", 0.6262, 0.6901, 0.9885], ["O", 0.6587, 0.6997, 0.5009], ["O", 0.4308, 0.1267, 0.0391], ["B", 0.1107, 0.3673, 0.8878], ["O", 0.0608, 0.9635, 0.1352], ["O", 0.0976, 0.5, 0.5004]]}, "run_times": ["r²SCAN and HSE06 on the channel's crystal in our DFT code (8 atoms): 8 s on 16 vCPUs (Intel Xeon).", "melt, quench and vibrations of the glass with PET-MAD, 6 runs (116 atoms): 2,376 to 4,167 s each on 4 vCPUs (AMD EPYC).", "r²SCAN relaxation of the glass in our DFT code, 6 runs (116 atoms): 283 to 1,138 s each on 16 vCPUs (AMD EPYC, Intel Xeon).", "levels of the glass in our DFT code, once with HSE06 and twice with dielectric-dependent PBE0, 6 runs (116 atoms): 295 to 1,042 s each on 16 vCPUs (AMD EPYC, Intel Xeon).", "melt and quench of the insulator on the channel with PET-MAD, 10 runs (290 atoms): 1,034 to 2,126 s each on 16 vCPUs (AMD EPYC, Intel Xeon).", "r²SCAN relaxation of the stack in our DFT code, 10 runs (386 atoms): 298 to 836 s each on 16 vCPUs (AMD EPYC, Intel Xeon)."]}